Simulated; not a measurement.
{"formula": "LaCu2Sn2", "space_group": "P4/nmm", "property": "electron–phonon coupling and superconductivity", "method": {"name": "An attempt at harmonic phonons and their coupling to the electrons by linear response in PBEsol, with spin–orbit coupling", "program": "dft", "known_error": "In our tests on 11 heavy superconductors it gave 0.4 to 3.4 times the measured transition temperatures, and typically 0.8 times."}, "notes": ["The second relaxation has no spin–orbit coupling.", "It's in PBEsol since we don't run r²SCAN's linear response with spin–orbit coupling."], "caution": "The crystal's structure or ground state is in some doubt; see the notes after the results.", "structure": {"origin_choice": 2, "cell": {"a": 4.501, "c": 10.596}, "sites": [["La", "2c", 0.25, 0.25, 0.2387], ["Cu", "2a", 0.75, 0.25, 0], ["Cu", "2c", 0.25, 0.25, 0.6339], ["Sn", "2b", 0.75, 0.25, 0.5], ["Sn", "2c", 0.25, 0.25, 0.8748]], "relaxed_in": "r²SCAN", "starting_structure": "a measured one from the Crystallography Open Database"}, "values": {"electron_phonon_coupling_lambda": null, "superconducting_temperature_K": null}, "ground_state": {"method": "r²SCAN", "program": "dft", "energy_above_hull_meV_per_atom": 0, "magnetic_order": "none"}, "notes_on_the_results": {"notes": ["No value is given. In PBEsol it has an imaginary harmonic phonon, of 2.2i meV at Γ. The crystal may distort, or be held by its atoms' own motion, or the functional may be wrong. A mode this small can also come from too few k-points. Over the two modes of that frequency, Cu has 57% of the atoms' mean square displacement and Sn 38%. That displacement is 100% in the plane of a and b. Of the mean square motion between Cu and its nearest neighbours (Sn), 1% is along the bonds and the rest across them. The interpolated phonons have a larger imaginary one, of 3.1i meV, which may be a real instability or the interpolation's fault. For the linear response, the crystal was first relaxed again in PBEsol, where its volume is 2.9% smaller.", "The remaining notes are on the crystal's structure and ground state.", "Learned potentials relaxed some other structures of this formula and put them higher, and DFT didn't calculate them, so one may still be lower."]}, "run_times": {"this_property": ["PBEsol single point, 2 runs (10 atoms): 7 s (75 k-points) and 16 s (432 k-points) on 4 vCPUs (AMD EPYC).", "PBEsol relaxation (10 atoms, 192 k-points, 5 steps): 17 s on 4 vCPUs (AMD EPYC).", "PBEsol+SOC DFPT electron–phonon coupling with its ground state, Boltzmann resistivity and Eliashberg equations, completed despite an imaginary phonon (10 atoms, 216 k-points, 8-point q-mesh, 4,096-point fine k- and q-mesh): 75 min on 60 vCPUs (AMD EPYC).", "Together these used 75 vCPU-hours."]}}